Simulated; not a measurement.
{"formula": "Hf3VC2As2", "space_group": "P3m1", "property": "orbital make-up of the electronic states", "method": {"name": "r²SCAN, with Löwdin's projections of the states", "program": "our DFT code", "known_error": "In our tests on 61 crystals, our DFT code and VASP agreed within 0.05 eV on a centre and 1 point on a share nine times in ten, but another choice of orbitals often changes a share by 10 to 60% of itself, and typically moves a centre by 0.1 eV, or by 0.3 for an early metal's d and 0.7 for a metal's p."}, "notes": ["Our DFT code projects the states on free atoms' orbitals, made orthogonal by Löwdin's method, and our own script averages over energy, so counts and shares are approximate.", "A shell's centre is the mean energy of the middle 80% of its filled states, over all its element's atoms, and its marks are the means around their 10% and 90% points. Its count includes its share of the bonds, so a formally empty shell has one too.", "Energies are from the Fermi level, and states are counted down to −17 eV. A shell may have gaps between its marks, so its centre is a mean and needn't be a level. Weight in a distant band can pull a mark far out, and the centre too.", "Densities of states are of both spins, and are converged to about 5%, except beside narrow peaks and in dips. Those at the Fermi level are averaged over about 0.1 eV, so beside a steep edge they take in its tail.", "The rest of the states lies in shells that aren't named, such as most elements' outer s, or in no orbital, as between the atoms. Most metals' empty p shells aren't projected on, so their neighbours' counts and shares take in part of that weight.", "These states are calculated without spin–orbit coupling, which would split Hf 5d.", "The remaining notes are on the crystal's structure and ground state.", "A non-collinear magnetic order, of which none was calculated, may be lower.", "r²SCAN can give a metal moments that are too large, or that the real one lacks, and can choose the wrong order."], "caution": "The crystal's structure or ground state is in some doubt; see the notes after the results.", "values": {"filled_shells": {"Hf 5d": {"electrons_per_atom": 3.0, "centre_eV": null, "lower_mark_eV": null, "upper_mark_eV": -0.6}, "V 3d": {"electrons_per_atom": 3.8, "centre_eV": -2.12, "lower_mark_eV": -5.6, "upper_mark_eV": -0.3}, "C 2p": {"electrons_per_atom": 3.4, "centre_eV": -3.46, "lower_mark_eV": -5.3, "upper_mark_eV": -2.2}, "As 4s": {"electrons_per_atom": 1.5, "centre_eV": -11.23, "lower_mark_eV": -12.5, "upper_mark_eV": -8.3}, "As 4p": {"electrons_per_atom": 3.7, "centre_eV": -3.24, "lower_mark_eV": -5.5, "upper_mark_eV": -0.9}}, "states_at_the_fermi_level_per_eV_per_atom": 0.39, "mean_states_per_eV_per_atom_in_ranges_from_the_fermi_level": {"−1.5 to 0 eV": 0.43, "−0.3 to 0 eV": 0.54, "0 to 0.3 eV": 0.29, "0 to 1.5 eV": 0.36}, "shares_at_the_fermi_level_percent": {"Hf 5d": 42, "V 3d": 33, "As 4p": 16, "C 2p": 6, "As 4s": 1, "the rest": 3}, "states_at_the_fermi_level_per_eV_per_atom_of_its_element": {"Hf 5d": 0.43, "V 3d": 1.01, "C 2p": 0.086, "As 4s": 0.011, "As 4p": 0.25}}, "structure": {"cell": {"a": 3.375, "c": 12.049}, "sites": [["Hf", "1a", 0, 0, 0], ["Hf", "1a", 0, 0, 0.3133], ["Hf", "1b", "1/3", "2/3", 0.5204], ["V", "1b", "1/3", "2/3", 0.8154], ["C", "1c", "2/3", "1/3", 0.4166], ["C", "1c", "2/3", "1/3", 0.9025], ["As", "1a", 0, 0, 0.6793], ["As", "1b", "1/3", "2/3", 0.1577]], "relaxed_in": "r²SCAN", "starting_structure": "a calculated one from the Open Quantum Materials Database"}, "ground_state": {"method": "r²SCAN", "program": "our DFT code", "energy_above_hull_meV_per_atom": 55, "magnetic_order": "antiferromagnetic"}, "notes_on_the_results": {"notes": ["Part of Hf 5d lies far down, among the s bands, which pull its lower mark down to −9.8 eV, and can pull its centre too, which comes out at −3.53 eV, so neither is given as a value.", "Within 1.5 eV of the Fermi level the density of states, per eV and atom and averaged over about 0.1 eV, is highest (0.66) at +1.45 eV. Within 1.5 eV of the Fermi level it is lowest (0.15) at +0.40 eV.", "The remaining notes are on the crystal's structure and ground state.", "In its magnetic order, a distortion strains the crystal by up to 0.2% and shifts atoms by up to 0.01 Å, which is averaged out in the structure that is given."]}, "run_times": {"this_property": ["Our DFT code, r²SCAN single point with density of states (16 atoms, 198 k-points, 1,320-point k-mesh for the density of states, spin-polarised): 6.4 min on 16 vCPUs (AMD EPYC)."]}}